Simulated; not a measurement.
{"formula": "NaSi3BO8", "space_group": "P-1", "property": "relaxed structure and ground state", "method": {"name": "r²SCAN+D4", "program": "dft", "in_general": "The crystal is relaxed with density functional theory in a plane-wave PAW code, using r²SCAN+D4, with spin. That is r²SCAN, a meta-GGA functional, with the D4 correction for dispersion forces. DFT starts from a learned potential's guess (PET-MAD or PET-OMat) where that lies near the starting structure, and from the starting structure too where the guess goes far. A few collinear magnetic orders are tried wherever a moment survives, and the relaxation keeps the starting symmetry unless such an order lowers it. All this is at 0 K, for perfectly ordered crystals, without zero-point energy, spin–orbit coupling or a Hubbard U. D4 adds an attraction between pairs of atoms, whose strength goes by their elements, their numbers of neighbours and their estimated charges, and a term for triples. For many elements the pairs' strength can change abruptly with the number of neighbours, which put steps of up to 40 meV per atom in the energies of their measured crystals as we scaled the cells. Such steps turned up with Be, Na, Mg, K, Ca, Cr, Mn, Fe, Co, Ni, Rb, Sr, Tc, Ru, Pd, In, Sn, Cs, Ba, Eu, Re, Os, Tl and Pb, though seldom with some of them. Smaller ones, of up to about 7 meV per atom, also turned up with some of the other elements, most often Mo and W."}, "notes": ["The dispersion term of r²SCAN+D4 can change abruptly with an atom's number of neighbours. As we scaled measured crystals' cells, this put steps of up to 18 meV per atom in the energies of some with Na. We didn't check this crystal or its elements' references for such a step. One could make its cell and energy wrong."], "structure": {"cell": {"a": 6.801, "b": 7.163, "c": 7.416, "alpha": 115.62, "beta": 100.59, "gamma": 106.98}, "sites": [["Na", "2i", 0.1315, 0.2628, 0.247], ["Si", "2i", 0.2096, 0.8161, 0.1962], ["Si", "2i", 0.3191, 0.8009, 0.6005], ["Si", "2i", 0.3537, 0.5436, 0.817], ["B", "2i", 0.2216, 0.1717, 0.8529], ["O", "2i", 0.0032, 0.1421, 0.8726], ["O", "2i", 0.2017, 0.7077, 0.3487], ["O", "2i", 0.2131, 0.9407, 0.7528], ["O", "2i", 0.2349, 0.6491, 0.9808], ["O", "2i", 0.2713, 0.2752, 0.7276], ["O", "2i", 0.2745, 0.5669, 0.607], ["O", "2i", 0.3827, 0.3134, 0.0753], ["O", "2i", 0.4182, 0.0632, 0.3268]], "relaxed_in": "r²SCAN+D4", "starting_structure": "a measured one from the Crystallography Open Database", "before_relaxation": {"space_group": "P-1", "cell": {"a": 6.808, "b": 7.206, "c": 7.439, "alpha": 115.3, "beta": 100.71, "gamma": 106.94}, "sites": [["Na", "2i", 0.133, 0.2657, 0.2507], ["Si", "2i", 0.2097, 0.8155, 0.1962], ["Si", "2i", 0.3203, 0.8046, 0.601], ["Si", "2i", 0.3544, 0.5492, 0.8202], ["B", "2i", 0.2215, 0.1737, 0.8505], ["O", "2i", 0.0037, 0.144, 0.8714], ["O", "2i", 0.206, 0.7088, 0.3492], ["O", "2i", 0.2116, 0.9438, 0.746], ["O", "2i", 0.2336, 0.651, 0.9812], ["O", "2i", 0.2733, 0.2833, 0.7303], ["O", "2i", 0.2757, 0.5744, 0.6118], ["O", "2i", 0.3829, 0.309, 0.0718], ["O", "2i", 0.4171, 0.0601, 0.3241]]}}, "values": {"volume_Å3_per_atom": 11.18, "density_g_per_cm3": 2.81, "formation_energy_eV_per_atom": -2.892, "band_gap_eV": 6.07, "least_direct_gap_eV": 6.18, "magnetic_order": "none"}, "measured": ["Measured at an unlisted temperature: a = 6.808 Å, b = 7.206 Å, c = 7.439 Å, α = 115.30°, β = 100.71° and γ = 106.94° (Fleet, American Mineralogist 77, 76, 1992; COD 9001401). The relaxed volume is 1.3% smaller. In the measured cell, the relaxed fractional coordinates put every atom within 0.07 Å of its measured place."], "notes_on_the_results": {"notes": ["Relaxed NaSi₃BO₈: space group P-1, 26 atoms in the primitive cell, 11.18 Å³ per atom, 2.81 g/cm³", "Neighbours: Na has 7 O (5 at 2.35 to 2.44 and 2 at 2.80 to 2.85 Å) [1 more O at 3.12 Å]. Si1, Si2 and Si3 have 4 O at 1.59 to 1.65 Å [SiO₄ tetrahedron, angles 103 to 115°]. B has 4 O (1 at 1.45, 1 at 1.47 and 2 at 1.48 Å). O1 has 1 B at 1.48 Å, 1 Si at 1.60 Å (B–O–Si 143°) and 2 Na at 2.41 and 2.44 Å. O2 and O8 have 2 Si at 1.61 to 1.63 Å (136 to 146° apart) and 1 Na at 2.80 to 2.85 Å. O3 and O7 have 1 B at 1.47 to 1.48 Å, 1 Si at 1.59 to 1.61 Å (B–O–Si 135 to 138°) and 1 Na at 2.35 to 2.37 Å. O4 has 2 Si at 1.61 and 1.62 Å (159° apart). O5 has 1 B at 1.45 Å and 1 Si at 1.61 Å (B–O–Si 124°). O6 has 2 Si at 1.64 and 1.65 Å (128° apart) and 1 Na at 2.37 Å. The shortest Na–B distance is 2.93 Å, Si–Si 2.95 Å, Na–Si 3.24 Å and Na–Na 3.54 Å.", "Formation energy: −2.892 eV per atom, from bcc Na (space group Im-3m), Si (space group Fd-3m), α-rhombohedral B (space group R-3m) and O₂ molecules.", "Magnetism: no moments survive from a start with parallel spins.", "Band gap (r²SCAN+D4): 6.07 eV, indirect, from the zone-boundary point k = (0.5, −0.5, 0) to Γ. The least direct gap is 6.18 eV, at Γ. Here k is in the reciprocal axes of the conventional cell."]}, "run_times": {"this_calculation": ["The learned potential PET-MAD, first guess at the structure, which DFT may not use (26 atoms): 19 s on 4 vCPUs (Intel Xeon).", "r²SCAN+D4 single point, 2 runs (26 atoms): 9 s (36 k-points, spin-polarised) and 14 s (150 k-points) on 16 vCPUs (Intel Xeon).", "r²SCAN+D4 relaxation (26 atoms, 36 k-points, 6 steps): 9 s on 16 vCPUs (Intel Xeon).", "r²SCAN+D4 single point with band energies, 2 runs (26 atoms, 36 k-points): 13 s (bands at 29 k-points) and 69 s (bands at 154 k-points) on 16 vCPUs (Intel Xeon).", "Together these used 32 vCPU-minutes."]}}